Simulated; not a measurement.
{"formula": "Ba2Pt7Al12", "space_group": "P-6", "property": "relaxed structure and formation energy", "method": {"name": "r²SCAN", "program": "our DFT code", "known_error": "On alloys and other crystals with few anions or none in our tests, it missed measured formation enthalpies by 0.05 eV per atom and volumes by 1.5% on average. Its competing phases and elements may have used any of our builds. Put on one zero, their energies agreed within 0.13 meV per atom in nine of ten, but about one magnetic run in fifty ended in another state."}, "notes": ["A learned potential took the relaxation's first steps, and DFT finished it. No distortion of lower symmetry was looked for, except any that an order of spins or orbitals brings, so the crystal may be unstable against one.", "The values with spin–orbit coupling rest on a further run, with no atom moved. All the others leave it out. In our tests on six compounds, our DFT code and VASP differed by 0.01 eV per atom on average in the coupling's effect on the formation energy.", "The hull is built from a list of measured and predicted phases of these elements, in the same method. Most of those were relaxed by a learned potential and then loosely by DFT, which in a few left the potential's cell as it was.", "In our tests the cohesive energies of 22 transition metals missed by 0.4 eV per atom on average, and a compound carries its elements' errors in proportion.", "The states at the Fermi level are averaged over about 0.1 eV.", "A label such as Ba1 counts that element's sites, in the structure's order.", "The formation energy is relative to bcc Ba, fcc Pt and fcc Al.", "Our list of phases has no other structure of this formula, so none was compared."], "structure": {"cell": {"a": 10.109, "c": 4.225}, "sites": [["Ba", "1a", 0, 0, 0], ["Ba", "1d", "1/3", "2/3", 0.5], ["Pt", "1e", "2/3", "1/3", 0], ["Pt", "3j", 0.0205, 0.4411, 0], ["Pt", "3k", 0.257, 0.2463, 0.5], ["Al", "3j", 0.1391, 0.7533, 0], ["Al", "3j", 0.3823, 0.2094, 0], ["Al", "3k", 0.018, 0.2808, 0.5], ["Al", "3k", 0.5442, 0.4189, 0.5]], "relaxed_in": "r²SCAN", "before_relaxation": {"source": "a calculated one from the Alexandria database", "space_group": "P-6", "cell": {"a": 10.188, "c": 4.237}, "sites": [["Ba", "1a", 0, 0, 0], ["Ba", "1d", "1/3", "2/3", 0.5], ["Pt", "1e", "2/3", "1/3", 0], ["Pt", "3j", 0.0228, 0.4413, 0], ["Pt", "3k", 0.258, 0.2463, 0.5], ["Al", "3j", 0.1382, 0.751, 0], ["Al", "3j", 0.3813, 0.2069, 0], ["Al", "3k", 0.0195, 0.2803, 0.5], ["Al", "3k", 0.5446, 0.419, 0.5]]}}, "values": {"formation_energy_eV_per_atom": -0.947, "energy_above_hull_meV_per_atom": 36, "cohesive_energy_eV_per_atom": 5.09, "band_gap_eV": 0.0, "states_at_fermi_level_per_eV_per_atom": 0.37, "unenhanced_sommerfeld_coefficient_mJ_per_K2_per_mol_of_atoms": 0.87, "density_g_per_cm3": 8.72, "volume_Å3_per_atom": 17.81, "magnetic_order": "none", "formation_energy_with_spin_orbit_eV_per_atom": -0.935, "band_gap_with_spin_orbit_eV": 0.0, "states_at_fermi_level_with_spin_orbit_per_eV_per_atom": 0.35, "dimensions_of_bonding": 3, "is_polar": false, "nearest_neighbours_Å": {"Pt–Al": 2.5, "Ba–Al": 3.29, "Ba–Pt": 3.31}, "neighbours": {"Ba1": "6 Pt at 3.31 Å and 12 Al (3 at 3.35, 3 at 3.42 and 6 at 3.47 Å)", "Ba2": "9 Al (6 at 3.29 and 3 at 3.60 Å) and 6 Pt at 3.53 Å", "Pt1": "9 Al (3 at 2.50 and 6 at 2.80 Å)", "Pt2": "7 Al at 2.54 to 2.76 Å, 1 Pt at 3.18 Å and 2 Ba at 3.53 Å [1 more Al at 3.24 Å]", "Pt3": "7 Al at 2.53 to 2.70 Å and 2 Ba at 3.31 Å", "Al1": "4 Pt (2 at 2.57, 1 at 2.61 and 1 at 2.76 Å), 3 Al (1 at 2.74 and 2 at 2.91 Å) and 3 Ba (2 at 3.29 and 1 at 3.42 Å)", "Al2": "4 Pt (1 at 2.50, 1 at 2.54 and 2 at 2.58 Å), 5 Al (1 at 2.74, 2 at 2.86 and 2 at 2.90 Å) and 1 Ba at 3.35 Å [1 more Pt at 3.24 Å]", "Al3": "4 Pt (1 at 2.61, 2 at 2.65 and 1 at 2.70 Å), 5 Al (1 at 2.79, 2 at 2.90 and 2 at 2.91 Å) and 3 Ba (2 at 3.47 and 1 at 3.60 Å)", "Al4": "5 Pt (1 at 2.53, 2 at 2.62 and 2 at 2.80 Å) and 5 Al (1 at 2.79, 2 at 2.86 and 2 at 3.17 Å)"}, "lowest_mixture_of_other_formulas": [{"formula": "Pt2Al3", "space_group": "P-3m1", "share_of_atoms": 0.556, "formation_energy_eV_per_atom": -1.083, "structure_is_from": "the Materials Project"}, {"formula": "BaPtAl2", "space_group": "Cmcm", "share_of_atoms": 0.318, "formation_energy_eV_per_atom": -0.858, "structure_is_by_analogy": true}, {"formula": "BaPt2Al5", "space_group": "Immm", "share_of_atoms": 0.127, "formation_energy_eV_per_atom": -0.866, "structure_is_from": "OQMD"}], "energy_above_that_mixture_meV_per_atom": 36}, "notes_on_the_results": {"notes": ["The relaxed crystal is itself among the listed phases, one from Alexandria.", "No lower state came from starting with parallel spins."]}, "run_times": {"relaxation_and_ground_state": ["The learned potential PET-MAD, first guess at the structure, which DFT may not use (21 atoms): 12 s on 4 vCPUs (AMD EPYC).", "Our DFT code, r²SCAN single point, 2 runs (21 atoms): 16 s (144 k-points, light settings) and 38 s (54 k-points, spin-polarised) on 4 vCPUs (AMD EPYC).", "Our DFT code, r²SCAN single point, 3 runs (21 atoms): from 13 s (144 k-points, spin-polarised, light settings) to 16 s (300 k-points) on 16 vCPUs (AMD EPYC), summing to 44 s.", "Our DFT code, r²SCAN relaxation (21 atoms, 144 k-points, 6 steps): 19 s on 16 vCPUs (AMD EPYC).", "Our DFT code, r²SCAN single point with band energies (21 atoms, 144 k-points, bands at 109 k-points): 30 s on 16 vCPUs (AMD EPYC).", "Our DFT code, r²SCAN single point with density of states (21 atoms, 63 k-points, 504-point k-mesh for the density of states): 18 s on 16 vCPUs (AMD EPYC).", "Our DFT code, r²SCAN+SOC single point with density of states (21 atoms, 63 k-points, 504-point k-mesh for the density of states): 53 s on 16 vCPUs (AMD EPYC).", "Together these used 48 vCPU-minutes."]}}